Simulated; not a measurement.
{"formula": "NdAu2In4", "space_group": "Pnma", "property": "Bader charges", "method": {"name": "r²SCAN, with Bader's analysis of the density", "program": "our DFT code", "known_error": "In our tests on ten compounds of lanthanides with 4f in the core, our DFT code's charge on the lanthanide was 0.03 to 0.08 e higher than VASP's, and no other element's differed by more."}, "notes": ["Sites are numbered by element in the order of the structure's list, and are given only where an element's atoms differ by 0.05 e or more.", "A Bader charge is not an oxidation state: in a salt it's usually smaller, and in an alloy it also counts how the atoms share the space.", "Our own script averages the atoms' charges, and gives any maximum of the density on a bond between two like atoms of a non-metal or metalloid to those atoms.", "Electrons between the atoms, as in an electride, count as an atom's unless the density has a maximum there.", "The values leave out spin–orbit coupling.", "The remaining notes are on the crystal's structure and ground state.", "Nd is calculated as trivalent, with its 4f electrons held in the core, so their moment and levels are left out. Its PAW file is pslibrary's, regenerated with an added f projector that was set by agreement with VASP.", "The ground state's values with spin–orbit coupling are our DFT code's without it, plus the changes that VASP finds in r²SCAN, since our DFT code can't add it with our PAW files that hold 4f electrons in the core."], "values": {"mean_charges_e": {"Nd": 1.45, "Au": -1.25, "In": 0.26}, "charges_of_unlike_sites_e": {"In1": 0.53, "In2": 0.12, "In3": 0.28, "In4": 0.12}, "mean_basin_volumes_Å3": {"Nd": 21.7, "Au": 26.1, "In": 21.8}}, "structure": {"cell": {"a": 18.516, "b": 4.628, "c": 7.534}, "sites": [["Nd", "4c", 0.143, 0.25, 0.03], ["Au", "4c", 0.2162, 0.25, 0.5379], ["Au", "4c", 0.4628, 0.25, 0.7468], ["In", "4c", 0.0651, 0.25, 0.4791], ["In", "4c", 0.3115, 0.25, 0.2405], ["In", "4c", 0.3152, 0.25, 0.8288], ["In", "4c", 0.4651, 0.25, 0.3663]], "relaxed_in": "r²SCAN", "starting_structure": "a measured one from the Crystallography Open Database"}, "ground_state": {"method": "r²SCAN", "program": "our DFT code", "energy_above_hull_meV_per_atom": 12, "magnetic_order_without_4f_moments": "none"}, "run_times": {"this_property": ["Our DFT code, r²SCAN single point with Bader charges (28 atoms, 140 k-points): 43 s on 16 vCPUs (AMD EPYC)."]}}